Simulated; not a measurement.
{"formula": "ZnCoAs2O7", "space_group": "P2_1/c", "property": "altermagnetism and spin splitting", "method": {"name": "r²SCAN+U (U = 2.3 eV on Co)", "program": "dft", "known_error": "Its classing of a given order agreed with a second analysis for all 137 antiferromagnets in our tests, so it is as sure as the calculated order and structure."}, "notes": ["These values belong to the calculated collinear order, which may well not be the real one, and another order would have others.", "The remaining notes are on the crystal's structure and ground state.", "In our tests on oxides, the gap in r²SCAN with a U missed measured ones by 0.5 eV on average, and was about as often too wide as too narrow.", "r²SCAN+U can choose the wrong magnetic order, or give one to a crystal that really has none."], "caution": "Some of these results are doubtful; see the notes after them.", "values": {"is_altermagnet": false, "largest_spin_moment_within_a_sphere_μB": 2.57, "best_other_order_less_best_altermagnet_meV_per_magnetic_atom": -0.3}, "structure": {"cell": {"a": 7.208, "b": 8.535, "c": 9.576, "beta": 114.49}, "sites": [["Zn", "4e", 0.2312, 0.0676, 0.1157], ["Co", "4e", 0.3047, 0.0568, 0.6706], ["As", "4e", 0.0468, 0.7384, 0.7309], ["As", "4e", 0.48, 0.7314, 0.0366], ["O", "4e", 0.0208, 0.5926, 0.6064], ["O", "4e", 0.0928, 0.59, 0.1723], ["O", "4e", 0.1486, 0.2437, 0.7168], ["O", "4e", 0.2436, 0.6735, 0.9007], ["O", "4e", 0.3615, 0.2418, 0.5518], ["O", "4e", 0.4569, 0.5977, 0.6146], ["O", "4e", 0.4786, 0.0794, 0.3428]], "relaxed_in": "r²SCAN+U (U = 2.3 eV on Co)", "starting_structure": "a calculated one from the Materials Project"}, "ground_state": {"method": "r²SCAN+U", "program": "dft", "energy_above_hull_meV_per_atom": 17, "magnetic_order": "antiferromagnetic"}, "notes_on_the_results": {"notes": ["In the calculated order, spins are opposed in all of the Co–Co pairs at 4.36 Å and in all at 4.99 Å. The real crystal's pattern can be another.", "It isn't an altermagnet, since an inversion takes one spin's atoms to the other's, which makes the two spins' bands the same at every k-point. Of the orders that were searched, the best altermagnet lies within 0.5 meV per Co of it, which is too close to rank. That compares the best order of each sort on the structure and k-points of the search's rougher runs, and so leaves out what each gains by relaxing."]}}